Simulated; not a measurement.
{"material": "amorphous Ti₀.₉Ba₀.₁O₁.₆₃N₀.₁₈ on 4H-SiC", "family": "amorphous insulators on GaN and silicon carbide", "design": {"channel": "4H-SiC", "host": "Ti", "guest": "Ba", "share": 0.1, "nitrogen": 0.1}, "what": "one periodic stack of amorphous Ti₀.₉Ba₀.₁O₁.₆₃N₀.₁₈ and 4H-SiC(0001), with two interfaces", "formula": "Ba4Ti32C120H24N8O68Si120", "method": "Quenched from the melt with the learned potential PET-MAD, and partly relaxed in r²SCAN with the channel's inner planes held. The barriers use this stack's line-up, HSE06 edges for the channel, and dielectric-dependent PBE0 edges for the vibrating glass. The channel is two mirrored halves, whose backs are capped with hydrogen and face each other across a gap.", "check_against_measurements": {"summary": "Barriers for holes were compared with 18 photoemission values from three groups, mostly of simple oxides on GaN. A change of insulator within one group's values was 0.63 eV off, against 1.03 eV for predicting no change, but among the metal oxides alone it was hardly better than predicting no change. Barriers for electrons failed the same check (1.6 eV off, no better than no change), and oxynitrides, the interface's own dipole and the other properties are unchecked.", "properties": {"barrier for holes": {"bar": "missed, with an error in a change of 0.63 eV, where 0.5 was allowed and predicting no change gives 1.03", "least_change_taken_as_resolved": "0.65 eV"}}, "failed": {"barrier for electrons": "an error in a change of 1.63 eV, against a bar of 0.50 and 1.60 for predicting no change"}}, "known_limit": "Against 12 measured cases on GaN and SiC, ten of this method's conduction edges were within about 0.8 eV, as often high as low. MgO's was about 3 eV too low, and that of an oxide of Al and Ti 1.5 eV too high. So a change in the barrier for electrons between insulators was no better than predicting none.", "caveats": ["By our own rule, a cell is partly crystallised if its cations' strongest Bragg peak is over half a perfect crystal's. Glassy ones have 0.15 to 0.4 of it, and some lie between.", "The hybrid's gaps of these glasses can miss those of real films by about 2 eV either way. Silica's is 9.9 eV against a measured 8.9 (Afanas'ev and Stesmans, 2000), and MgO's barriers on GaN are 2.3 eV for holes and 0.1 for electrons, against a measured 1.2 and 2.8 (Supardan and colleagues, 2019)."], "quench_ps": 13.8, "partly_crystallised": false, "strongest_bragg_peak_of_the_cations": 0.422, "barriers_ev": {"electrons": -0.213, "holes": 1.21}, "r2scan_gap_at_one_k_point_ev": 1.941, "largest_force_left_ev_angstrom": 0.094, "structure_from_learned_potential": {"lattice_angstrom": [[9.228, 5.328, 0.0], [-9.228, 5.328, 0.0], [0.0, 0.0, 44.875]], "sites_fractional": [["Si", 0.9978, 0.5048, 0.6102], ["Si", 0.1642, 0.8354, 0.6105], ["Si", 0.0029, 0.0042, 0.6111], ["Si", 0.1663, 0.3371, 0.6101], ["Si", 0.333, 0.6738, 0.6108], ["Si", 0.3311, 0.1693, 0.6112], ["Si", 0.502, 0.5048, 0.611], ["Si", 0.6658, 0.8426, 0.6112], ["Si", 0.4973, 0.003, 0.6107], ["Si", 0.6622, 0.335, 0.6109], ["Si", 0.8319, 0.6688, 0.6116], ["Si", 0.8315, 0.1693, 0.6098], ["C", 0.1645, 0.669, 0.5965], ["C", 0.3306, 0.0022, 0.5967], ["C", 0.1669, 0.1711, 0.5966], ["C", 0.3339, 0.5049, 0.5979], ["C", 0.4988, 0.8374, 0.5962], ["C", 0.4971, 0.3357, 0.5966], ["C", 0.6676, 0.6734, 0.5977], ["C", 0.8357, 0.0047, 0.597], ["C", 0.6652, 0.1691, 0.5967], ["C", 0.8306, 0.5018, 0.5969], ["C", 0.998, 0.8348, 0.597], ["C", 0.9986, 0.3372, 0.5968], ["Si", 0.1663, 0.6671, 0.5545], ["Si", 0.3328, 0.0003, 0.5547], ["Si", 0.1669, 0.1674, 0.5546], ["Si", 0.3337, 0.5009, 0.555], ["Si", 0.4997, 0.8339, 0.5546], ["Si", 0.4993, 0.3335, 0.5547], ["Si", 0.667, 0.6681, 0.5551], ["Si", 0.8338, 0.0007, 0.5547], ["Si", 0.6663, 0.1669, 0.5546], ["Si", 0.8328, 0.5003, 0.5547], ["Si", 0.9994, 0.8334, 0.5548], ["Si", 0.9995, 0.3339, 0.5545], ["C", 0.1667, 0.5, 0.5407], ["C", 0.3333, 0.8333, 0.5407], ["C", 0.1667, 1.0, 0.5407], ["C", 0.3333, 0.3333, 0.5407], ["C", 0.5, 0.6667, 0.5407], ["C", 0.5, 0.1667, 0.5407], ["C", 0.6667, 0.5, 0.5407], ["C", 0.8333, 0.8333, 0.5407], ["C", 0.6667, 1.0, 0.5407], ["C", 0.8333, 0.3333, 0.5407], ["C", 0.0, 0.6667, 0.5407], ["C", 0.0, 0.1667, 0.5407], ["Si", 0.1667, 0.5, 0.4985], ["Si", 0.3333, 0.8333, 0.4985], ["Si", 0.1667, 1.0, 0.4985], ["Si", 0.3333, 0.3333, 0.4985], ["Si", 0.5, 0.6667, 0.4985], ["Si", 0.5, 0.1667, 0.4985], ["Si", 0.6667, 0.5, 0.4985], ["Si", 0.8333, 0.8333, 0.4985], ["Si", 0.6667, 1.0, 0.4985], ["Si", 0.8333, 0.3333, 0.4985], ["Si", 0.0, 0.6667, 0.4985], ["Si", 0.0, 0.1667, 0.4985], ["C", 0.1667, 0.6667, 0.4844], ["C", 0.3333, 0.0, 0.4844], ["C", 0.1667, 0.1667, 0.4844], ["C", 0.3333, 0.5, 0.4844], ["C", 0.5, 0.8333, 0.4844], ["C", 0.5, 0.3333, 0.4844], ["C", 0.6667, 0.6667, 0.4844], ["C", 0.8333, 0.0, 0.4844], ["C", 0.6667, 0.1667, 0.4844], ["C", 0.8333, 0.5, 0.4844], ["C", 0.0, 0.8333, 0.4844], ["C", 0.0, 0.3333, 0.4844], ["Si", 0.1667, 0.6667, 0.4423], ["Si", 0.3333, 0.0, 0.4423], ["Si", 0.1667, 0.1667, 0.4423], ["Si", 0.3333, 0.5, 0.4423], ["Si", 0.5, 0.8333, 0.4423], ["Si", 0.5, 0.3333, 0.4423], ["Si", 0.6667, 0.6667, 0.4423], ["Si", 0.8333, 0.0, 0.4423], ["Si", 0.6667, 0.1667, 0.4423], ["Si", 0.8333, 0.5, 0.4423], ["Si", 0.0, 0.8333, 0.4423], ["Si", 0.0, 0.3333, 0.4423], ["C", 1.0, 0.5, 0.4284], ["C", 0.1667, 0.8333, 0.4284], ["C", 0.0, 0.0, 0.4284], ["C", 0.1667, 0.3333, 0.4284], ["C", 0.3333, 0.6667, 0.4284], ["C", 0.3333, 0.1667, 0.4284], ["C", 0.5, 0.5, 0.4284], ["C", 0.6667, 0.8333, 0.4284], ["C", 0.5, 1.0, 0.4284], ["C", 0.6667, 0.3333, 0.4284], ["C", 0.8333, 0.6667, 0.4284], ["C", 0.8333, 0.1667, 0.4284], ["Si", 1.0, 0.5, 0.3862], ["Si", 0.1667, 0.8333, 0.3862], ["Si", 0.0, 0.0, 0.3862], ["Si", 0.1667, 0.3333, 0.3862], ["Si", 0.3333, 0.6667, 0.3862], ["Si", 0.3333, 0.1667, 0.3862], ["Si", 0.5, 0.5, 0.3862], ["Si", 0.6667, 0.8333, 0.3862], ["Si", 0.5, 1.0, 0.3862], ["Si", 0.6667, 0.3333, 0.3862], ["Si", 0.8333, 0.6667, 0.3862], ["Si", 0.8333, 0.1667, 0.3862], ["C", 0.1667, 0.6667, 0.3722], ["C", 0.3333, 0.0, 0.3722], ["C", 0.1667, 0.1667, 0.3722], ["C", 0.3333, 0.5, 0.3722], ["C", 0.5, 0.8333, 0.3722], ["C", 0.5, 0.3333, 0.3722], ["C", 0.6667, 0.6667, 0.3722], ["C", 0.8333, 0.0, 0.3722], ["C", 0.6667, 0.1667, 0.3722], ["C", 0.8333, 0.5, 0.3722], ["C", 0.0, 0.8333, 0.3722], ["C", 0.0, 0.3333, 0.3722], ["H", 0.1667, 0.6667, 0.3483], ["H", 0.3333, 0.0, 0.3483], ["H", 0.1667, 0.1667, 0.3483], ["H", 0.3333, 0.5, 0.3483], ["H", 0.5, 0.8333, 0.3483], ["H", 0.5, 0.3333, 0.3483], ["H", 0.6667, 0.6667, 0.3483], ["H", 0.8333, 0.0, 0.3483], ["H", 0.6667, 0.1667, 0.3483], ["H", 0.8333, 0.5, 0.3483], ["H", 0.0, 0.8333, 0.3483], ["H", 0.0, 0.3333, 0.3483], ["Si", 0.0012, 0.504, 0.0007], ["Si", 0.1687, 0.8378, 0.0006], ["Si", 0.9989, 0.005, 0.9996], ["Si", 0.1665, 0.3375, 0.0], ["Si", 0.3325, 0.6697, 0.9997], ["Si", 0.3356, 0.1682, 0.9999], ["Si", 0.4989, 0.497, 0.9994], ["Si", 0.6705, 0.8392, 0.9979], ["Si", 0.4997, 0.0021, 0.0004], ["Si", 0.6675, 0.3349, 0.9999], ["Si", 0.834, 0.666, 0.999], ["Si", 0.8325, 0.1689, 0.0012], ["C", 0.167, 0.6699, 0.0144], ["C", 0.3333, 0.0021, 0.0147], ["C", 0.1682, 0.1699, 0.013], ["C", 0.3346, 0.5029, 0.0134], ["C", 0.5017, 0.8347, 0.013], ["C", 0.5007, 0.3339, 0.0143], ["C", 0.6667, 0.6685, 0.012], ["C", 0.8331, 0.0023, 0.0144], ["C", 0.6666, 0.1685, 0.0147], ["C", 0.834, 0.5014, 0.0142], ["C", 0.9996, 0.8362, 0.0127], ["C", 0.9999, 0.3363, 0.0142], ["Si", 0.1668, 0.6673, 0.0563], ["Si", 0.3334, 0.0005, 0.0563], ["Si", 0.1669, 0.1672, 0.0557], ["Si", 0.3337, 0.5006, 0.0558], ["Si", 0.5007, 0.8335, 0.0556], ["Si", 0.5001, 0.3333, 0.0561], ["Si", 0.6666, 0.6671, 0.0552], ["Si", 0.8329, 0.0, 0.0561], ["Si", 0.6666, 0.1671, 0.0563], ["Si", 0.8334, 0.5001, 0.0561], ["Si", 0.9997, 0.8337, 0.0556], ["Si", 0.9998, 0.3338, 0.0562], ["C", 0.1667, 0.5, 0.07], ["C", 0.3333, 0.8333, 0.07], ["C", 0.1667, 1.0, 0.07], ["C", 0.3333, 0.3333, 0.07], ["C", 0.5, 0.6667, 0.07], ["C", 0.5, 0.1667, 0.07], ["C", 0.6667, 0.5, 0.07], ["C", 0.8333, 0.8333, 0.07], ["C", 0.6667, 1.0, 0.07], ["C", 0.8333, 0.3333, 0.07], ["C", 0.0, 0.6667, 0.07], ["C", 0.0, 0.1667, 0.07], ["Si", 0.1667, 0.5, 0.1122], ["Si", 0.3333, 0.8333, 0.1122], ["Si", 0.1667, 1.0, 0.1122], ["Si", 0.3333, 0.3333, 0.1122], ["Si", 0.5, 0.6667, 0.1122], ["Si", 0.5, 0.1667, 0.1122], ["Si", 0.6667, 0.5, 0.1122], ["Si", 0.8333, 0.8333, 0.1122], ["Si", 0.6667, 1.0, 0.1122], ["Si", 0.8333, 0.3333, 0.1122], ["Si", 0.0, 0.6667, 0.1122], ["Si", 0.0, 0.1667, 0.1122], ["C", 0.1667, 0.6667, 0.1263], ["C", 0.3333, 0.0, 0.1263], ["C", 0.1667, 0.1667, 0.1263], ["C", 0.3333, 0.5, 0.1263], ["C", 0.5, 0.8333, 0.1263], ["C", 0.5, 0.3333, 0.1263], ["C", 0.6667, 0.6667, 0.1263], ["C", 0.8333, 0.0, 0.1263], ["C", 0.6667, 0.1667, 0.1263], ["C", 0.8333, 0.5, 0.1263], ["C", 0.0, 0.8333, 0.1263], ["C", 0.0, 0.3333, 0.1263], ["Si", 0.1667, 0.6667, 0.1683], ["Si", 0.3333, 0.0, 0.1683], ["Si", 0.1667, 0.1667, 0.1683], ["Si", 0.3333, 0.5, 0.1683], ["Si", 0.5, 0.8333, 0.1683], ["Si", 0.5, 0.3333, 0.1683], ["Si", 0.6667, 0.6667, 0.1683], ["Si", 0.8333, 0.0, 0.1683], ["Si", 0.6667, 0.1667, 0.1683], ["Si", 0.8333, 0.5, 0.1683], ["Si", 0.0, 0.8333, 0.1683], ["Si", 0.0, 0.3333, 0.1683], ["C", 1.0, 0.5, 0.1822], ["C", 0.1667, 0.8333, 0.1822], ["C", 0.0, 0.0, 0.1822], ["C", 0.1667, 0.3333, 0.1822], ["C", 0.3333, 0.6667, 0.1822], ["C", 0.3333, 0.1667, 0.1822], ["C", 0.5, 0.5, 0.1822], ["C", 0.6667, 0.8333, 0.1822], ["C", 0.5, 1.0, 0.1822], ["C", 0.6667, 0.3333, 0.1822], ["C", 0.8333, 0.6667, 0.1822], ["C", 0.8333, 0.1667, 0.1822], ["Si", 1.0, 0.5, 0.2244], ["Si", 0.1667, 0.8333, 0.2244], ["Si", 0.0, 0.0, 0.2244], ["Si", 0.1667, 0.3333, 0.2244], ["Si", 0.3333, 0.6667, 0.2244], ["Si", 0.3333, 0.1667, 0.2244], ["Si", 0.5, 0.5, 0.2244], ["Si", 0.6667, 0.8333, 0.2244], ["Si", 0.5, 1.0, 0.2244], ["Si", 0.6667, 0.3333, 0.2244], ["Si", 0.8333, 0.6667, 0.2244], ["Si", 0.8333, 0.1667, 0.2244], ["C", 0.1667, 0.6667, 0.2385], ["C", 0.3333, 0.0, 0.2385], ["C", 0.1667, 0.1667, 0.2385], ["C", 0.3333, 0.5, 0.2385], ["C", 0.5, 0.8333, 0.2385], ["C", 0.5, 0.3333, 0.2385], ["C", 0.6667, 0.6667, 0.2385], ["C", 0.8333, 0.0, 0.2385], ["C", 0.6667, 0.1667, 0.2385], ["C", 0.8333, 0.5, 0.2385], ["C", 0.0, 0.8333, 0.2385], ["C", 0.0, 0.3333, 0.2385], ["H", 0.1667, 0.6667, 0.2623], ["H", 0.3333, 0.0, 0.2623], ["H", 0.1667, 0.1667, 0.2623], ["H", 0.3333, 0.5, 0.2623], ["H", 0.5, 0.8333, 0.2623], ["H", 0.5, 0.3333, 0.2623], ["H", 0.6667, 0.6667, 0.2623], ["H", 0.8333, 0.0, 0.2623], ["H", 0.6667, 0.1667, 0.2623], ["H", 0.8333, 0.5, 0.2623], ["H", 0.0, 0.8333, 0.2623], ["H", 0.0, 0.3333, 0.2623], ["Ti", 0.9803, 0.8312, 0.8897], ["O", 0.8322, 0.6548, 0.6482], ["O", 0.6654, 0.186, 0.8051], ["O", 0.1592, 0.8296, 0.6473], ["O", 0.6742, 0.2049, 0.8683], ["Ti", 0.6434, 0.8544, 0.7243], ["Ti", 0.0845, 0.5884, 0.8791], ["O", 0.0103, 0.5141, 0.9633], ["O", 0.1859, 0.0061, 0.9105], ["O", 0.5179, 0.5594, 0.8568], ["N", 0.1644, 0.5328, 0.9114], ["O", 0.0205, 0.3391, 0.7032], ["Ti", 0.0418, 0.3201, 0.8404], ["O", 0.1765, 0.7545, 0.8507], ["O", 0.9533, 0.4073, 0.8649], ["O", 0.2177, 0.9441, 0.8019], ["Ti", 0.9968, 0.6877, 0.6794], ["N", 0.0052, 0.668, 0.9074], ["O", 0.8515, 0.3505, 0.92], ["O", 0.4811, 0.6657, 0.7552], ["O", 0.2648, 0.363, 0.7431], ["O", 0.2008, 0.5299, 0.8412], ["O", 0.6461, 0.3326, 0.6469], ["O", 0.1564, 0.3492, 0.9638], ["O", 0.8384, 0.7144, 0.8632], ["Ti", 0.5016, 0.177, 0.6744], ["O", 0.7745, 0.9968, 0.7019], ["O", 0.3557, 0.3158, 0.9084], ["O", 0.8287, 0.1686, 0.9642], ["O", 0.6381, 0.1681, 0.6969], ["O", 0.0243, 0.0113, 0.647], ["Ti", 0.0383, 0.3661, 0.9364], ["Ti", 0.7699, 0.6559, 0.7343], ["Ti", 0.1544, 0.0261, 0.6768], ["O", 0.8269, 0.5601, 0.7011], ["Ti", 0.5989, 0.8143, 0.7842], ["O", 0.7611, 0.8124, 0.7515], ["Ti", 0.2339, 0.1637, 0.8808], ["O", 0.0908, 0.968, 0.8592], ["O", 0.3248, 0.0106, 0.6919], ["Ba", 0.4677, 0.619, 0.9198], ["N", 0.4964, 0.011, 0.6489], ["Ba", 0.9669, 0.9324, 0.7924], ["O", 0.5423, 0.3521, 0.6967], ["O", 0.3437, 0.1656, 0.9631], ["Ba", 0.6268, 0.9048, 0.8557], ["O", 0.8362, 0.6483, 0.9628], ["O", 0.4359, 0.7748, 0.8074], ["Ti", 0.4376, 0.478, 0.7613], ["Ba", 0.3374, 0.9141, 0.7492], ["Ti", 0.8485, 0.0042, 0.937], ["N", 0.4987, 0.0136, 0.9627], ["Ti", 0.2578, 0.9644, 0.8397], ["O", 0.7071, 0.0506, 0.9124], ["Ti", 0.3298, 0.8287, 0.6735], ["O", 0.4444, 0.9946, 0.8403], ["O", 0.1993, 0.2875, 0.8538], ["N", 0.6216, 0.489, 0.7511], ["O", 0.8113, 0.3658, 0.7579], ["O", 0.6569, 0.4824, 0.9155], ["Ti", 0.3282, 0.0026, 0.9351], ["O", 0.5885, 0.3915, 0.8311], ["Ti", 0.713, 0.6012, 0.8339], ["Ti", 0.083, 0.2418, 0.7288], ["Ti", 0.1811, 0.6889, 0.9374], ["O", 0.0186, 0.8481, 0.695], ["Ti", 0.0011, 0.3423, 0.6646], ["O", 0.3185, 0.6705, 0.9632], ["O", 0.3254, 0.1619, 0.6479], ["O", 0.8996, 0.1479, 0.859], ["O", 0.6876, 0.7234, 0.8104], ["O", 0.951, 0.1479, 0.7569], ["Ti", 0.6478, 0.1547, 0.9421], ["O", 0.1217, 0.618, 0.7869], ["N", 0.6701, 0.3377, 0.9614], ["O", 0.9968, 0.502, 0.6478], ["O", 0.9849, 0.0143, 0.9633], ["N", 0.3666, 0.1781, 0.8533], ["O", 0.985, 0.2011, 0.9153], ["O", 0.521, 0.514, 0.6472], ["Ti", 0.8159, 0.51, 0.9351], ["O", 0.8344, 0.1785, 0.6476], ["Ti", 0.6582, 0.0113, 0.6728], ["O", 0.1816, 0.8441, 0.9636], ["Ti", 0.406, 0.3888, 0.8387], ["O", 0.3172, 0.8386, 0.9159], ["O", 0.4877, 0.4728, 0.963], ["Ti", 0.6511, 0.5298, 0.6758], ["O", 0.9401, 0.6921, 0.7558], ["O", 0.9662, 0.2872, 0.8051], ["O", 0.4955, 0.162, 0.9181], ["O", 0.6681, 0.8784, 0.6466], ["O", 0.1514, 0.339, 0.6468], ["Ti", 0.6378, 0.323, 0.7344], ["Ti", 0.2415, 0.6806, 0.8184], ["O", 0.6889, 0.8573, 0.9611], ["Ti", 0.4925, 0.3305, 0.9357], ["O", 0.8503, 0.578, 0.8115], ["Ti", 0.5666, 0.1998, 0.8377], ["O", 0.8633, 0.8889, 0.9087], ["O", 0.1291, 0.1314, 0.7045], ["O", 0.4939, 0.8587, 0.6974], ["O", 0.1677, 0.7075, 0.6959], ["N", 0.6256, 0.9626, 0.7567], ["O", 0.4939, 0.1867, 0.7511], ["Ti", 0.7819, 0.1421, 0.7823], ["O", 0.7569, 0.9897, 0.8053], ["Ti", 0.9226, 0.5431, 0.7783], ["Ti", 0.8317, 0.22, 0.888], ["O", 0.6558, 0.6694, 0.701], ["O", 0.3862, 0.4289, 0.8002], ["O", 0.3303, 0.6962, 0.6468]]}, "structure_after_r2scan": {"lattice_angstrom": [[9.228, 5.328, 0.0], [-9.228, 5.328, 0.0], [0.0, 0.0, 44.875]], "sites_fractional": [["Si", 0.9983, 0.5017, 0.6102], ["Si", 0.1648, 0.8324, 0.6104], ["Si", 0.0027, 0.0003, 0.611], ["Si", 0.1667, 0.3338, 0.6102], ["Si", 0.3335, 0.6702, 0.6104], ["Si", 0.3317, 0.1657, 0.6113], ["Si", 0.5018, 0.5013, 0.6111], ["Si", 0.6663, 0.8389, 0.611], ["Si", 0.498, 0.9992, 0.6107], ["Si", 0.6626, 0.3324, 0.6109], ["Si", 0.8322, 0.665, 0.6115], ["Si", 0.8316, 0.1661, 0.6098], ["C", 0.1649, 0.6663, 0.5965], ["C", 0.3314, 0.9994, 0.5967], ["C", 0.1673, 0.1681, 0.5968], ["C", 0.334, 0.5017, 0.5978], ["C", 0.4993, 0.8342, 0.5961], ["C", 0.4974, 0.3328, 0.5967], ["C", 0.6677, 0.6702, 0.5978], ["C", 0.836, 0.002, 0.597], ["C", 0.6656, 0.1668, 0.5969], ["C", 0.8311, 0.4987, 0.5969], ["C", 0.9982, 0.8317, 0.597], ["C", 0.9989, 0.3343, 0.5969], ["Si", 0.1662, 0.6667, 0.5545], ["Si", 0.333, 0.9998, 0.5547], ["Si", 0.1671, 0.167, 0.5547], ["Si", 0.3337, 0.5003, 0.555], ["Si", 0.4998, 0.8335, 0.5545], ["Si", 0.4992, 0.3329, 0.5548], ["Si", 0.6671, 0.6676, 0.5552], ["Si", 0.8339, 0.0002, 0.5547], ["Si", 0.6662, 0.1666, 0.5547], ["Si", 0.8328, 0.4996, 0.5547], ["Si", 0.9994, 0.8327, 0.5548], ["Si", 0.9995, 0.3334, 0.5545], ["C", 0.1667, 0.5, 0.5407], ["C", 0.3333, 0.8333, 0.5407], ["C", 0.1667, 1.0, 0.5407], ["C", 0.3333, 0.3333, 0.5407], ["C", 0.5, 0.6667, 0.5407], ["C", 0.5, 0.1667, 0.5407], ["C", 0.6667, 0.5, 0.5407], ["C", 0.8333, 0.8333, 0.5407], ["C", 0.6667, 1.0, 0.5407], ["C", 0.8333, 0.3333, 0.5407], ["C", 0.0, 0.6667, 0.5407], ["C", 0.0, 0.1667, 0.5407], ["Si", 0.1667, 0.5, 0.4985], ["Si", 0.3333, 0.8333, 0.4985], ["Si", 0.1667, 1.0, 0.4985], ["Si", 0.3333, 0.3333, 0.4985], ["Si", 0.5, 0.6667, 0.4985], ["Si", 0.5, 0.1667, 0.4985], ["Si", 0.6667, 0.5, 0.4985], ["Si", 0.8333, 0.8333, 0.4985], ["Si", 0.6667, 1.0, 0.4985], ["Si", 0.8333, 0.3333, 0.4985], ["Si", 0.0, 0.6667, 0.4985], ["Si", 0.0, 0.1667, 0.4985], ["C", 0.1667, 0.6667, 0.4844], ["C", 0.3333, 0.0, 0.4844], ["C", 0.1667, 0.1667, 0.4844], ["C", 0.3333, 0.5, 0.4844], ["C", 0.5, 0.8333, 0.4844], ["C", 0.5, 0.3333, 0.4844], ["C", 0.6667, 0.6667, 0.4844], ["C", 0.8333, 0.0, 0.4844], ["C", 0.6667, 0.1667, 0.4844], ["C", 0.8333, 0.5, 0.4844], ["C", 0.0, 0.8333, 0.4844], ["C", 0.0, 0.3333, 0.4844], ["Si", 0.1667, 0.6667, 0.4423], ["Si", 0.3333, 0.0, 0.4423], ["Si", 0.1667, 0.1667, 0.4423], ["Si", 0.3333, 0.5, 0.4423], ["Si", 0.5, 0.8333, 0.4423], ["Si", 0.5, 0.3333, 0.4423], ["Si", 0.6667, 0.6667, 0.4423], ["Si", 0.8333, 0.0, 0.4423], ["Si", 0.6667, 0.1667, 0.4423], ["Si", 0.8333, 0.5, 0.4423], ["Si", 0.0, 0.8333, 0.4423], ["Si", 0.0, 0.3333, 0.4423], ["C", 1.0, 0.5, 0.4284], ["C", 0.1667, 0.8333, 0.4284], ["C", 0.0, 0.0, 0.4284], ["C", 0.1667, 0.3333, 0.4284], ["C", 0.3333, 0.6667, 0.4284], ["C", 0.3333, 0.1667, 0.4284], ["C", 0.5, 0.5, 0.4284], ["C", 0.6667, 0.8333, 0.4284], ["C", 0.5, 1.0, 0.4284], ["C", 0.6667, 0.3333, 0.4284], ["C", 0.8333, 0.6667, 0.4284], ["C", 0.8333, 0.1667, 0.4284], ["Si", 1.0, 0.5, 0.3862], ["Si", 0.1667, 0.8333, 0.3862], ["Si", 0.0, 0.0, 0.3862], ["Si", 0.1667, 0.3333, 0.3862], ["Si", 0.3333, 0.6667, 0.3862], ["Si", 0.3333, 0.1667, 0.3862], ["Si", 0.5, 0.5, 0.3862], ["Si", 0.6667, 0.8333, 0.3862], ["Si", 0.5, 1.0, 0.3862], ["Si", 0.6667, 0.3333, 0.3862], ["Si", 0.8333, 0.6667, 0.3862], ["Si", 0.8333, 0.1667, 0.3862], ["C", 0.1667, 0.6667, 0.3722], ["C", 0.3333, 0.0, 0.3722], ["C", 0.1667, 0.1667, 0.3722], ["C", 0.3333, 0.5, 0.3722], ["C", 0.5, 0.8333, 0.3722], ["C", 0.5, 0.3333, 0.3722], ["C", 0.6667, 0.6667, 0.3722], ["C", 0.8333, 0.0, 0.3722], ["C", 0.6667, 0.1667, 0.3722], ["C", 0.8333, 0.5, 0.3722], ["C", 0.0, 0.8333, 0.3722], ["C", 0.0, 0.3333, 0.3722], ["H", 0.1667, 0.6667, 0.3483], ["H", 0.3333, 0.0, 0.3483], ["H", 0.1667, 0.1667, 0.3483], ["H", 0.3333, 0.5, 0.3483], ["H", 0.5, 0.8333, 0.3483], ["H", 0.5, 0.3333, 0.3483], ["H", 0.6667, 0.6667, 0.3483], ["H", 0.8333, 0.0, 0.3483], ["H", 0.6667, 0.1667, 0.3483], ["H", 0.8333, 0.5, 0.3483], ["H", 0.0, 0.8333, 0.3483], ["H", 0.0, 0.3333, 0.3483], ["Si", 0.0007, 0.5004, 0.0008], ["Si", 0.1685, 0.8343, 0.0008], ["Si", 0.9988, 0.0014, 0.9996], ["Si", 0.1663, 0.3342, 0.0003], ["Si", 0.333, 0.6662, 0.0002], ["Si", 0.3352, 0.1649, 0.9999], ["Si", 0.498, 0.4933, 0.9991], ["Si", 0.6702, 0.8355, 0.9981], ["Si", 0.5001, 0.999, 0.0004], ["Si", 0.6674, 0.3314, 0.9999], ["Si", 0.8338, 0.6626, 0.9989], ["Si", 0.8332, 0.166, 0.001], ["C", 0.1669, 0.6668, 0.0144], ["C", 0.3333, 0.9992, 0.0146], ["C", 0.1679, 0.1668, 0.013], ["C", 0.3347, 0.4998, 0.0135], ["C", 0.5017, 0.8318, 0.0132], ["C", 0.5005, 0.331, 0.0142], ["C", 0.6663, 0.665, 0.0118], ["C", 0.8332, 0.9996, 0.0143], ["C", 0.6672, 0.1658, 0.0146], ["C", 0.8338, 0.4986, 0.0142], ["C", 0.9994, 0.8331, 0.0127], ["C", 0.9998, 0.3334, 0.0144], ["Si", 0.1666, 0.6667, 0.0563], ["Si", 0.3334, 1.0, 0.0563], ["Si", 0.1669, 0.1666, 0.0557], ["Si", 0.3338, 0.5, 0.0558], ["Si", 0.5007, 0.833, 0.0557], ["Si", 0.5001, 0.3328, 0.056], ["Si", 0.6664, 0.6664, 0.0551], ["Si", 0.8328, 0.9996, 0.0561], ["Si", 0.6667, 0.1666, 0.0562], ["Si", 0.8331, 0.4995, 0.0561], ["Si", 0.9996, 0.8332, 0.0556], ["Si", 0.9996, 0.3333, 0.0563], ["C", 0.1667, 0.5, 0.07], ["C", 0.3333, 0.8333, 0.07], ["C", 0.1667, 1.0, 0.07], ["C", 0.3333, 0.3333, 0.07], ["C", 0.5, 0.6667, 0.07], ["C", 0.5, 0.1667, 0.07], ["C", 0.6667, 0.5, 0.07], ["C", 0.8333, 0.8333, 0.07], ["C", 0.6667, 1.0, 0.07], ["C", 0.8333, 0.3333, 0.07], ["C", 0.0, 0.6667, 0.07], ["C", 0.0, 0.1667, 0.07], ["Si", 0.1667, 0.5, 0.1122], ["Si", 0.3333, 0.8333, 0.1122], ["Si", 0.1667, 1.0, 0.1122], ["Si", 0.3333, 0.3333, 0.1122], ["Si", 0.5, 0.6667, 0.1122], ["Si", 0.5, 0.1667, 0.1122], ["Si", 0.6667, 0.5, 0.1122], ["Si", 0.8333, 0.8333, 0.1122], ["Si", 0.6667, 1.0, 0.1122], ["Si", 0.8333, 0.3333, 0.1122], ["Si", 0.0, 0.6667, 0.1122], ["Si", 0.0, 0.1667, 0.1122], ["C", 0.1667, 0.6667, 0.1263], ["C", 0.3333, 0.0, 0.1263], ["C", 0.1667, 0.1667, 0.1263], ["C", 0.3333, 0.5, 0.1263], ["C", 0.5, 0.8333, 0.1263], ["C", 0.5, 0.3333, 0.1263], ["C", 0.6667, 0.6667, 0.1263], ["C", 0.8333, 0.0, 0.1263], ["C", 0.6667, 0.1667, 0.1263], ["C", 0.8333, 0.5, 0.1263], ["C", 0.0, 0.8333, 0.1263], ["C", 0.0, 0.3333, 0.1263], ["Si", 0.1667, 0.6667, 0.1683], ["Si", 0.3333, 0.0, 0.1683], ["Si", 0.1667, 0.1667, 0.1683], ["Si", 0.3333, 0.5, 0.1683], ["Si", 0.5, 0.8333, 0.1683], ["Si", 0.5, 0.3333, 0.1683], ["Si", 0.6667, 0.6667, 0.1683], ["Si", 0.8333, 0.0, 0.1683], ["Si", 0.6667, 0.1667, 0.1683], ["Si", 0.8333, 0.5, 0.1683], ["Si", 0.0, 0.8333, 0.1683], ["Si", 0.0, 0.3333, 0.1683], ["C", 1.0, 0.5, 0.1822], ["C", 0.1667, 0.8333, 0.1822], ["C", 0.0, 0.0, 0.1822], ["C", 0.1667, 0.3333, 0.1822], ["C", 0.3333, 0.6667, 0.1822], ["C", 0.3333, 0.1667, 0.1822], ["C", 0.5, 0.5, 0.1822], ["C", 0.6667, 0.8333, 0.1822], ["C", 0.5, 1.0, 0.1822], ["C", 0.6667, 0.3333, 0.1822], ["C", 0.8333, 0.6667, 0.1822], ["C", 0.8333, 0.1667, 0.1822], ["Si", 1.0, 0.5, 0.2244], ["Si", 0.1667, 0.8333, 0.2244], ["Si", 0.0, 0.0, 0.2244], ["Si", 0.1667, 0.3333, 0.2244], ["Si", 0.3333, 0.6667, 0.2244], ["Si", 0.3333, 0.1667, 0.2244], ["Si", 0.5, 0.5, 0.2244], ["Si", 0.6667, 0.8333, 0.2244], ["Si", 0.5, 1.0, 0.2244], ["Si", 0.6667, 0.3333, 0.2244], ["Si", 0.8333, 0.6667, 0.2244], ["Si", 0.8333, 0.1667, 0.2244], ["C", 0.1667, 0.6667, 0.2385], ["C", 0.3333, 0.0, 0.2385], ["C", 0.1667, 0.1667, 0.2385], ["C", 0.3333, 0.5, 0.2385], ["C", 0.5, 0.8333, 0.2385], ["C", 0.5, 0.3333, 0.2385], ["C", 0.6667, 0.6667, 0.2385], ["C", 0.8333, 0.0, 0.2385], ["C", 0.6667, 0.1667, 0.2385], ["C", 0.8333, 0.5, 0.2385], ["C", 0.0, 0.8333, 0.2385], ["C", 0.0, 0.3333, 0.2385], ["H", 0.1667, 0.6667, 0.2623], ["H", 0.3333, 0.0, 0.2623], ["H", 0.1667, 0.1667, 0.2623], ["H", 0.3333, 0.5, 0.2623], ["H", 0.5, 0.8333, 0.2623], ["H", 0.5, 0.3333, 0.2623], ["H", 0.6667, 0.6667, 0.2623], ["H", 0.8333, 0.0, 0.2623], ["H", 0.6667, 0.1667, 0.2623], ["H", 0.8333, 0.5, 0.2623], ["H", 0.0, 0.8333, 0.2623], ["H", 0.0, 0.3333, 0.2623], ["Ti", 0.9742, 0.8123, 0.8899], ["O", 0.8321, 0.6462, 0.6481], ["O", 0.6644, 0.146, 0.8047], ["O", 0.1613, 0.8261, 0.6474], ["O", 0.6819, 0.1942, 0.8676], ["Ti", 0.6503, 0.8309, 0.7217], ["Ti", 0.0775, 0.5707, 0.8809], ["O", 0.0072, 0.5063, 0.9634], ["O", 0.1843, 0.9935, 0.9115], ["O", 0.5219, 0.5307, 0.8544], ["N", 0.1645, 0.5233, 0.9125], ["O", 0.0199, 0.3251, 0.703], ["Ti", 0.0475, 0.2928, 0.839], ["O", 0.1881, 0.7149, 0.8513], ["O", 0.9699, 0.3882, 0.8638], ["O", 0.2279, 0.9087, 0.8033], ["Ti", 0.9997, 0.6729, 0.6788], ["N", 0.0008, 0.6556, 0.9075], ["O", 0.8516, 0.3419, 0.9187], ["O", 0.4831, 0.6348, 0.7546], ["O", 0.2652, 0.3399, 0.7416], ["O", 0.2169, 0.487, 0.8338], ["O", 0.6473, 0.33, 0.6472], ["O", 0.1554, 0.3428, 0.9641], ["O", 0.8343, 0.6972, 0.8628], ["Ti", 0.495, 0.1631, 0.6746], ["O", 0.7774, 0.98, 0.7009], ["O", 0.3576, 0.2996, 0.907], ["O", 0.8328, 0.1675, 0.9639], ["O", 0.6406, 0.157, 0.6968], ["O", 0.0232, 0.0027, 0.6469], ["Ti", 0.0326, 0.3526, 0.9372], ["Ti", 0.7727, 0.6295, 0.733], ["Ti", 0.1503, 0.0067, 0.6757], ["O", 0.8313, 0.5401, 0.6998], ["Ti", 0.6066, 0.7845, 0.7823], ["O", 0.7646, 0.7882, 0.7501], ["Ti", 0.2396, 0.1396, 0.8799], ["O", 0.0985, 0.9366, 0.8597], ["O", 0.3269, 0.9996, 0.6922], ["Ba", 0.469, 0.6146, 0.9204], ["N", 0.4977, 0.0021, 0.6491], ["Ba", 0.9765, 0.8998, 0.7904], ["O", 0.5416, 0.336, 0.6967], ["O", 0.3449, 0.16, 0.9631], ["Ba", 0.6467, 0.8771, 0.8545], ["O", 0.8357, 0.6418, 0.9627], ["O", 0.4454, 0.7478, 0.8062], ["Ti", 0.4402, 0.4479, 0.7596], ["Ba", 0.3442, 0.8851, 0.7496], ["Ti", 0.8475, 0.994, 0.9369], ["N", 0.5022, 0.0085, 0.9625], ["Ti", 0.2665, 0.9301, 0.8411], ["O", 0.7084, 0.0396, 0.9124], ["Ti", 0.3351, 0.82, 0.6732], ["O", 0.4529, 0.9629, 0.843], ["O", 0.2008, 0.2526, 0.8524], ["N", 0.6268, 0.4645, 0.7499], ["O", 0.8134, 0.3412, 0.7577], ["O", 0.6562, 0.4749, 0.9158], ["Ti", 0.3278, 0.9938, 0.9356], ["O", 0.5916, 0.3614, 0.8297], ["Ti", 0.715, 0.5722, 0.8333], ["Ti", 0.0832, 0.2233, 0.7275], ["Ti", 0.1834, 0.6805, 0.9386], ["O", 0.0171, 0.8321, 0.6949], ["Ti", 0.0025, 0.3361, 0.6645], ["O", 0.3211, 0.6646, 0.9636], ["O", 0.3275, 0.1528, 0.648], ["O", 0.9009, 0.1239, 0.8593], ["O", 0.6946, 0.6909, 0.8084], ["O", 0.9524, 0.1226, 0.7553], ["Ti", 0.6471, 0.1468, 0.9408], ["O", 0.1263, 0.5933, 0.7855], ["N", 0.6712, 0.3298, 0.9612], ["O", 0.998, 0.4975, 0.6479], ["O", 0.9848, 0.0078, 0.9633], ["N", 0.3715, 0.1476, 0.8528], ["O", 0.9852, 0.1908, 0.9156], ["O", 0.5193, 0.5049, 0.6473], ["Ti", 0.8127, 0.499, 0.9359], ["O", 0.8343, 0.1731, 0.6478], ["Ti", 0.662, 0.0049, 0.6726], ["O", 0.1821, 0.8372, 0.9639], ["Ti", 0.4101, 0.3585, 0.837], ["O", 0.3151, 0.8296, 0.9165], ["O", 0.4854, 0.4664, 0.9627], ["Ti", 0.6513, 0.5094, 0.6739], ["O", 0.9419, 0.6664, 0.7556], ["O", 0.9653, 0.2538, 0.8045], ["O", 0.4963, 0.1523, 0.9179], ["O", 0.6697, 0.8724, 0.6465], ["O", 0.1521, 0.3333, 0.647], ["Ti", 0.642, 0.2946, 0.7336], ["Ti", 0.2502, 0.6468, 0.8167], ["O", 0.6877, 0.8517, 0.9613], ["Ti", 0.4908, 0.3222, 0.9354], ["O", 0.8591, 0.5515, 0.8121], ["Ti", 0.569, 0.1691, 0.8368], ["O", 0.8591, 0.8769, 0.9083], ["O", 0.1286, 0.1145, 0.7034], ["O", 0.4961, 0.8451, 0.6972], ["O", 0.1705, 0.6958, 0.6955], ["N", 0.6296, 0.9347, 0.7558], ["O", 0.4979, 0.1607, 0.7507], ["Ti", 0.7843, 0.1079, 0.7812], ["O", 0.7672, 0.9572, 0.8038], ["Ti", 0.9264, 0.5175, 0.778], ["Ti", 0.8375, 0.2054, 0.8872], ["O", 0.6587, 0.6494, 0.7003], ["O", 0.3908, 0.3907, 0.7982], ["O", 0.3315, 0.688, 0.6465]]}, "definitions": "The barrier for holes is the channel's valence edge less the insulator's, and that for electrons is the insulator's conduction edge less the channel's. By our own rule, the glass's valence edge passes over one filled level for every 20 anions, which in oxides usually puts it 0.2 to 0.7 eV under the highest, and with nitrogen can put it further. Its conduction edge passes over up to as many empty levels that are spread over fewer than ten atoms.", "run_times": ["r²SCAN and HSE06 on the channel's crystal (8 atoms): 8 s on 16 vCPUs (Intel Xeon).", "melt, quench and vibrations of the glass with PET-MAD, 6 runs (104 atoms): 1,143 to 1,700 s each on 4 vCPUs (Intel Xeon).", "r²SCAN relaxation of the glass in the DFT code, 6 runs (104 atoms): 230 to 716 s each on 16 vCPUs (AMD EPYC, Intel Xeon).", "levels of the glass in the DFT code, once with HSE06 and twice with dielectric-dependent PBE0, 6 runs (104 atoms): 308 to 1,973 s each on 16 vCPUs (AMD EPYC, Intel Xeon).", "melt and quench of the insulator on the channel with PET-MAD, 10 runs (280 atoms): 973 to 1,430 s each on 16 vCPUs (AMD EPYC, Intel Xeon).", "r²SCAN relaxation of the stack in the DFT code, 10 runs (376 atoms): 237 to 542 s each on 16 vCPUs (AMD EPYC, Intel Xeon)."]}